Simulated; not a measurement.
{"formula": "Cd3BeS4", "space_group": "P-43m", "property": "point defect", "of": {"defect": "Gd on Cd's site"}, "method": {"name": "r²SCAN supercell at one k-point, searched from several starting structures in PBEsol, corrected for its size, and set against HSE06's band edges, with the 4f electrons of Gd held in the core, as many as Gd³⁺ has, but put in the valence for a final correction to the energy", "program": "VASP 6.6.1, with our DFT code for the band edges and the permittivity, and pydefect 0.10.1 for the correction", "known_error": "This sort of defect wasn't checked systematically, but donors' levels deeper than 0.1 eV were 0.4 eV from measured ones on average, and anion vacancies' 0.6 eV; any level at which the 4f shell of Gd gains or loses an electron is missing, and so is any charge that needs one; formation energies were 0.5 eV off for Schottky and Frenkel pairs, nearly all in halides, and a like calculation of neutral oxygen vacancies was 0.8 eV off. The correction for Gd's 4f electrons hasn't been checked against measurement."}, "notes": ["Charges from +1 to −1 were calculated, in a supercell of 48 atoms whose images lie 9.7 Å apart. There, at one mean-value k-point, away from Γ, VASP relaxed nine defect structures with PBEsol, and then, with r²SCAN, the best at each charge that the defect held. A relaxation stops, often at its first step in the second functional, once it is predicted to gain under 4 meV more in the first or 8 meV in the second, and that gain is counted. One that runs out of steps may have up to 50 meV left. The size correction (after Kumagai and Oba) uses a static permittivity of 9.0.", "The remaining notes are on the crystal's structure and ground state.", "The gap in r²SCAN is typically 20 to 30% too narrow, by our tests."], "caution": "Some of these results are doubtful; see the notes after them.", "values": {"host_band_gap_eV": 2.76, "stable_charges": [1, 0], "transition_levels": [{"charges": "+1/0", "above_valence_band_eV": 2.72, "below_conduction_band_eV": 0.04, "kind": "shallow donor"}], "formation_energy_with_fermi_level_at_valence_band_top_eV": {"+1": -0.74, "0": 1.98, "-1": null}, "formation_energy_with_fermi_level_in_mid_gap_eV": 0.64, "growth_for_these_energies": {"favours_the_defect": "most", "chemical_potentials_from_elements_at_0_K_eV": {"Gd": -3.46, "Cd": 0.0}, "in_equilibrium_with": ["the phases into which the crystal would decompose, in its place", "elemental Cd", "solid CdS from the Materials Project", "solid Gd₂S₃ from the Materials Project"]}}, "structure": {"cell": {"a": 5.616}, "sites": [["Cd", "3c", 0, 0.5, 0.5], ["Be", "1a", 0, 0, 0], ["S", "4e", 0.2216, 0.2216, 0.2216]], "relaxed_in": "r²SCAN", "starting_structure": "a calculated one from the Alexandria database"}, "ground_state": {"method": "r²SCAN", "program": "our DFT code", "energy_above_hull_meV_per_atom": 51, "magnetic_order": "none"}, "notes_on_the_results": {"notes": ["Aligned by the mean electrostatic potential, HSE06's valence-band top lies 0.42 eV below r²SCAN's, and its conduction-band bottom 0.16 eV above r²SCAN's, whose gap is 2.18 eV with the supercell's settings. Unless it is said below, a deep level stays put while those edges move, so its depth changes by that edge's shift.", "The level (+1/0) is shallow: no deeper state of its electron was found by a search that began in PBEsol, and a hydrogen-like model with a calculated band mass of 0.21 free-electron masses binds it by roughly 0.036 eV. No negative state was found to be stable in the gap (though the crossing (+1/−1) lies only 0.13 eV inside the conduction band).", "At a charge of +1, it has 4 S at 2.62 Å, where Cd had 4 S at 2.54 Å.", "At a charge of −1 it or the atoms near it can rearrange, but the best such structure that was found misses being stable by 0.30 eV where it comes nearest: it has 4 S at 2.64 to 2.74 Å and 2 Cd at 3.21 Å, where Cd had 4 S at 2.54 Å, and lies 0.4 Å off the site.", "These energies put the crystal 51 meV per atom above its competing phases of other formulas, so it is taken as level with them, which narrows the chemical potentials' range or fixes them.", "The 4f electrons of Gd are held in the core, so any band edge, level or trapping that they would bring is left out. But the competing phases have those electrons in the valence. So VASP repeated the finished supercell that way at a charge of +1, with the atoms held and seven more unpaired electrons, and likewise the ferromagnetic metal. That moved the formation energy by +0.20 eV at +1, which the energies here include. The change at +1 is taken to hold at a charge of 0 too, where Gd's own state is much the same. The change wasn't calculated at a charge of −1, where Gd's share of the defect's electrons, or of their spin, may differ. An energy or a crossing that is quoted there borrows another charge's change. That matters most where Gd has an unpaired electron, which may gain a few tenths of an eV by aligning with the 4f spin. Each charge's spin and structure were chosen with the 4f electrons still in the core.", "With the Fermi level at the valence-band top, the formation energy is roughly 5.04 eV at a charge of −1. By these runs that charge is never stable, and in a larger cell the defect may not keep it.", "With the Fermi level less than 0.74 eV above the valence-band top its energy is below zero, so it would form until it had pushed the Fermi level back. No growth is in equilibrium with so unstable a crystal. Its own atoms' chemical potentials are on average 0.05 eV higher than those that are used, and one element's may be many times that, which would shift the formation energies, but not the levels.", "Only the nearest neighbours are listed, so longer bonds may be left out. HSE06 often makes so wide a gap too narrow, by a few tenths of an eV or, in the widest, by over 2 eV, so levels may lie further from one edge or both than is given, and one just inside the true gap may be missed. The edges' error also passes into the formation energies of charged states, and of those with a shallow or localised carrier."]}, "run_times": {"this_property": ["Our DFT code, r²SCAN single point (8 atoms, 54 k-points): 6 s on 4 vCPUs (AMD EPYC).", "Our DFT code, HSE06 single point with band energies (8 atoms, 54 k-points, bands at 2 k-points): 23 s on 16 vCPUs (AMD EPYC).", "Our DFT code, r²SCAN single point with band energies (8 atoms, 5×5×5 k-mesh, bands at 4 k-points): 6 s on 4 vCPUs (AMD EPYC).", "Our DFT code, r²SCAN DFPT Γ-point phonons, permittivity and Born charges with their ground state (8 atoms, 5×5×5 k-mesh, further k-points of its own for the field's response): 24 s on 16 vCPUs (AMD EPYC).", "pydefect, finite-size charge corrections, 13 runs: 2 to 3 s each on 4 vCPUs (AMD EPYC), summing to 27 s.", "Its runs, timed or not, include those on the perfect crystal, and any on an element, but not those behind its hull of competing phases."]}}